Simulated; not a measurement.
{"formula": "Fe5O2F8", "space_group": "P2_1", "property": "band gap and magnetic moments under pressure", "method": {"name": "r²SCAN+U (U = 2.5 eV on Fe), from cells of slightly less and more volume with the shape and atoms relaxed, at 0 K", "program": "dft", "known_error": "In our tests of r²SCAN on nine mostly stiff crystals without moments, the gap's dE/d ln V was on average 1.0 eV from the measured one and its dE/dP 7 meV per GPa, though a soft crystal's error per GPa can be many times that, and those tests say nothing of a magnet's slopes."}, "notes": ["The remaining notes are on the crystal's structure and ground state.", "In our tests on five chlorides and bromides, the gap in r²SCAN with a U was up to 1.5 eV too narrow. We have tested no fluoride, whose gap may be several eV too narrow.", "r²SCAN+U can choose the wrong magnetic order, or give one to a crystal that really has none."], "structure": {"cell": {"a": 7.902, "b": 4.706, "c": 9.896, "beta": 107.33}, "sites": [["Fe", "2a", 0.0394, 0, 0.163], ["Fe", "2a", 0.156, 0.4341, 0.4472], ["Fe", "2a", 0.251, 0.9388, 0.755], ["Fe", "2a", 0.3364, 0.474, 0.0404], ["Fe", "2a", 0.4309, 0.9642, 0.3477], ["O", "2a", 0.1848, 0.6695, 0.8614], ["O", "2a", 0.1951, 0.163, 0.3184], ["F", "2a", 0.0299, 0.1708, 0.7283], ["F", "2a", 0.0941, 0.246, 0.0133], ["F", "2a", 0.1109, 0.7663, 0.5691], ["F", "2a", 0.2631, 0.7557, 0.1617], ["F", "2a", 0.32, 0.2493, 0.6412], ["F", "2a", 0.3967, 0.6482, 0.4715], ["F", "2a", 0.4056, 0.1583, 0.9264], ["F", "2a", 0.4894, 0.7681, 0.7738]], "relaxed_in": "r²SCAN+U (U = 2.5 eV on Fe)", "starting_structure": "a calculated one from the Materials Project"}, "values": {"gap_slope_with_pressure_meV_per_GPa": -15.9, "gap_slope_with_log_volume_eV": 1.89, "least_direct_gap_slope_with_log_volume_eV": 1.8, "log_moment_slope_with_log_volume": 0.09, "hydrostatic_bulk_modulus_GPa": 119}, "ground_state": {"method": "r²SCAN+U", "program": "dft", "energy_above_hull_meV_per_atom": 37, "band_gap_eV": 0.79, "magnetic_order": "antiferromagnetic"}, "notes_on_the_results": {"notes": ["With 2% less and more volume (steps of 0.02 in ln V), and the shape and atoms relaxed, in the same magnetic order, the pressure changes by +2.48 and −2.29 GPa, which is a bulk modulus of 119 GPa. Each 1% of volume changes a by 0.27%, b by 0.39% and c by 0.38%, and the angles too.", "The r²SCAN+U gap changes by −36 meV when squeezed and by +40 meV when stretched, so dE/d ln V is 1.89 eV and dE/dP is −15.9 meV per GPa.", "The least direct gap changes by −34 meV when squeezed and by +38 meV when stretched, so its dE/d ln V is 1.80 eV and its dE/dP is −15.1 meV per GPa.", "The integral of the spin density's size, which is 1.38 μB per atom, changes by −0.18% when squeezed and by +0.18% when stretched, so d ln m/d ln V is 0.09."]}, "run_times": {"this_property": ["r²SCAN+U relaxation in a fixed cell, 7 runs (30 atoms, 120 k-points, spin-polarised): from 3.5 min (2 steps) to 12 min (7 steps) on 16 vCPUs (AMD EPYC), summing to 63 min.", "r²SCAN+U single point with band energies, 3 runs (30 atoms, 120 k-points, spin-polarised): from 3.1 min (bands at 81 k-points) to 5.2 min (bands at 50 k-points) on 16 vCPUs, summing to 13 min.", "Together these used 20 vCPU-hours."]}}